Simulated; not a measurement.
{"formula": "Tl3Mn2Br8", "space_group": "C2/m", "property": "plasma frequency and Fermi velocity", "method": {"name": "r²SCAN+U+rVV10 (U = 1.7 eV on Mn)", "program": "The DFT code and BoltzTraP2 26.3.1", "known_error": "In our tests on 28 metals, its plasma frequencies missed the measured ones by 13% in the median and were mostly too high, most of all in the magnets Fe and FeSn, at 1.7 and 2.6 times the measured."}, "notes": ["BoltzTraP2 interpolated the bands from 355 irreducible k-points. The sums over the Fermi surface are at 300 K, without spin–orbit coupling. The plasma frequency is Drude's, unscreened. All electrons are taken to have one mean free path λ, which isn't calculated. Correlations that make electrons heavier are left out.", "These figures depend on the U, and this method can leave a real Mott insulator metallic.", "These are the figures of the magnetic order that is given, and can change much with that order.", "The remaining notes are on the crystal's structure and ground state.", "r²SCAN+U+rVV10 can choose the wrong magnetic order, or give one to a crystal that really has none."], "caution": "The crystal's structure or ground state is in some doubt; see the notes after the results.", "structure": {"cell": {"a": 13.352, "b": 7.569, "c": 9.577, "beta": 115.14}, "sites": [["Tl", "2a", 0, 0, 0], ["Tl", "4i", 0.1659, 0, 0.6001], ["Mn", "4i", 0.3883, 0, 0.2089], ["Br", "4i", 0.2523, 0, 0.3183], ["Br", "4i", 0.3379, 0, 0.931], ["Br", "8j", -0.0037, 0.2336, 0.6993]], "relaxed_in": "r²SCAN+U+rVV10 (U = 1.7 eV on Mn)", "starting_structure": "a calculated one from the Alexandria database"}, "values": {"plasma_frequency_eV": 1.19, "rms_fermi_velocity_1e5_m_per_s": 2.36, "resistivity_times_mean_free_path_1e-16_ohm_m2": 89.2, "lowest_plasma_frequency_eV": 0.52, "highest_plasma_frequency_eV": 1.82, "resistivity_times_mean_free_path_along_best_axis_1e-16_ohm_m2": 42.6, "resistivity_times_mean_free_path_along_worst_axis_1e-16_ohm_m2": 388, "spin_polarisation_of_current_percent": 100}, "ground_state": {"method": "r²SCAN+U+rVV10", "program": "dft", "energy_above_hull_meV_per_atom": 128, "magnetic_order": "ferromagnetic"}, "notes_on_the_results": {"notes": ["The plasma frequency is 1.82 eV at 16° from the normal to the ab plane, 0.81 along b and 0.52 at 16° from a, with a root mean square of 1.19.", "The resistivity times λ is 42.6 × 10⁻¹⁶ Ω m² at 16° from the normal to the ab plane, 132 along b and 388 at 16° from a, with a harmonic mean of 89.2.", "The mean plasma frequency is 1.19 eV for the majority spin and 0.00 eV for the minority spin, which add in squares. In these sums the two spins have 0.33 and 0.00 states per eV and atom. With one relaxation time, the current's spin polarisation is 100%, in favour of the majority spin.", "The remaining notes are on the crystal's structure and ground state.", "The crystal comes out as a metal with its U, which suits insulators: a U favours moments, and an order of charges or orbitals that would open a gap can be missed."]}, "run_times": {"this_property": ["r²SCAN+U+rVV10 single point with band energies, 5 runs (13 atoms, 240 k-points, spin-polarised): from 42 s (bands at 55 k-points) to 3.0 min (bands at 355 k-points) on 16 vCPUs (Intel Xeon), summing to 7.8 min.", "BoltzTraP2, band interpolation and Boltzmann transport, 3 runs (13 atoms, 7 bands): from 2 s (55 irreducible k-points) to 2 s (355 irreducible k-points) on 4 vCPUs (AMD EPYC), summing to 6 s.", "Together these used 2.1 vCPU-hours."]}}